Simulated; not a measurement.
{"formula": "Ca5Y", "space_group": "P4/mmm", "property": "altermagnetism and spin splitting", "method": {"name": "r²SCAN", "program": "dft", "known_error": "Its classing of a given order agreed with a second analysis for all 137 antiferromagnets in our tests, so it is as sure as the calculated order and structure."}, "notes": ["The remaining notes are on the crystal's structure and ground state.", "r²SCAN can give a metal moments that are too large, or that the real one lacks, and can choose the wrong order."], "caution": "The crystal's structure or ground state is in some doubt; see the notes after the results.", "structure": {"cell": {"a": 3.876, "c": 16.432}, "sites": [["Ca", "1a", 0, 0, 0], ["Ca", "2g", 0, 0, 0.3461], ["Ca", "2h", 0.5, 0.5, 0.1727], ["Y", "1d", 0.5, 0.5, 0.5]], "relaxed_in": "r²SCAN", "starting_structure": "a calculated one from the Alexandria database"}, "values": {"is_altermagnet": false, "largest_spin_moment_within_a_sphere_μB": 0.55}, "ground_state": {"method": "r²SCAN", "program": "dft", "energy_above_hull_meV_per_atom": 52, "magnetic_order": "antiferromagnetic"}, "notes_on_the_results": {"notes": ["In the calculated order, spins are opposed in 1/4 of the Y–Y pairs at 3.88 Å and in half at 5.48 Å. The real crystal's pattern can be another.", "It isn't an altermagnet, since a translation takes one spin's atoms to the other's, which makes the two spins' bands the same at every k-point. None of the orders that were searched is one.", "The remaining notes are on the crystal's structure and ground state.", "In its magnetic order, a distortion shifts atoms by up to 0.08 Å, which is averaged out in the structure that is given."]}}